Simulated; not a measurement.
{"formula": "Mg4Rh2PdAg", "space_group": "R-3m", "property": "plasma frequency and Fermi velocity", "method": {"name": "r²SCAN", "program": "The DFT code and BoltzTraP2 26.3.1", "known_error": "In our tests on 28 metals, its plasma frequencies missed the measured ones by 13% in the median and were mostly too high, most of all in the magnets Fe and FeSn, at 1.7 and 2.6 times the measured."}, "notes": ["BoltzTraP2 interpolated the bands from 512 irreducible k-points. The sums over the Fermi surface are at 300 K, without spin–orbit coupling. The plasma frequency is Drude's, unscreened. All electrons are taken to have one mean free path λ, which isn't calculated. Correlations that make electrons heavier are left out."], "structure": {"cell": {"a": 4.445, "c": 21.763}, "sites": [["Mg", "6c", 0, 0, 0.1225], ["Mg", "6c", 0, 0, 0.3725], ["Rh", "6c", 0, 0, 0.2486], ["Pd", "3a", 0, 0, 0], ["Ag", "3b", 0, 0, 0.5]], "relaxed_in": "r²SCAN", "starting_structure": "a calculated one from the Alexandria database"}, "values": {"plasma_frequency_eV": 5.52, "rms_fermi_velocity_1e5_m_per_s": 8.62, "resistivity_times_mean_free_path_1e-16_ohm_m2": 15.0, "lowest_plasma_frequency_eV": 5.51, "highest_plasma_frequency_eV": 5.53, "resistivity_times_mean_free_path_along_best_axis_1e-16_ohm_m2": 14.9, "resistivity_times_mean_free_path_along_worst_axis_1e-16_ohm_m2": 15.2}, "ground_state": {"method": "r²SCAN", "program": "dft", "energy_above_hull_meV_per_atom": 9, "magnetic_order": "none"}, "notes_on_the_results": {"notes": ["The plasma frequency is 5.51 eV in the ab plane and 5.53 along c, with a root mean square of 5.52. On their own k-mesh, these sums have 0.24 states per eV and atom at the Fermi level.", "The resistivity times λ is 14.9 × 10⁻¹⁶ Ω m² in the ab plane and 15.2 along c, with a harmonic mean of 15.0."]}, "run_times": {"this_property": ["r²SCAN single point with band energies, 2 runs (8 atoms, 392 k-points): 14 s (bands at 88 k-points) and 19 s (bands at 169 k-points) on 4 vCPUs (AMD EPYC).", "r²SCAN single point with band energies, 3 runs (8 atoms, 392 k-points): from 9 s (bands at 512 k-points) to 12 s (bands at 320 k-points) on 16 vCPUs (AMD EPYC), summing to 32 s.", "BoltzTraP2, band interpolation and Boltzmann transport, 3 runs (8 atoms, 4 bands): from 10 s (169 irreducible k-points) to 12 s (512 irreducible k-points) on 4 vCPUs (Intel Xeon), summing to 33 s.", "Together these used 13 vCPU-minutes."]}}